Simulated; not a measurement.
{"formula": "CsBiGeS4", "space_group": "P2_1/c", "property": "band gap under pressure", "method": {"name": "r²SCAN+rVV10, from cells of slightly less and more volume with the shape and atoms relaxed, at 0 K", "program": "dft", "known_error": "In our tests of r²SCAN on nine mostly stiff crystals without moments, the gap's dE/d ln V was on average 1.0 eV from the measured one and its dE/dP 7 meV per GPa, though a soft crystal's error per GPa can be many times that."}, "notes": ["The slopes leave out spin–orbit coupling, which can change them.", "The remaining notes are on the crystal's structure and ground state.", "Without spin–orbit coupling, the gap in r²SCAN+rVV10 of a compound of Pb, Bi or Po can be far wider than the real one, as it is in PbTe and Bi₂Te₃.", "With spin–orbit coupling a gap in r²SCAN+rVV10 is usually too narrow, so it needn't be nearer the real one than the gap without."], "values": {"gap_slope_with_pressure_meV_per_GPa": -103, "gap_slope_with_log_volume_eV": 2.13, "least_direct_gap_slope_with_log_volume_eV": 1.67, "hydrostatic_bulk_modulus_GPa": 20.6}, "structure": {"cell": {"a": 6.543, "b": 6.847, "c": 18.995, "beta": 111.41}, "sites": [["Cs", "4e", 0.2103, 0.2523, 0.4667], ["Bi", "4e", 0.3166, 0.7054, 0.2766], ["Ge", "4e", 0.1228, 0.2267, 0.6621], ["S", "4e", 0.1471, 0.1689, 0.7806], ["S", "4e", 0.2267, 0.7547, 0.4096], ["S", "4e", 0.3127, 0.5157, 0.1402], ["S", "4e", 0.3007, 0.008, 0.1496]], "relaxed_in": "r²SCAN+rVV10", "starting_structure": "a measured one from the Crystallography Open Database"}, "ground_state": {"method": "r²SCAN+rVV10", "program": "dft", "energy_above_hull_meV_per_atom": 0, "band_gap_eV": 2.11, "band_gap_with_spin_orbit_eV": 1.74, "magnetic_order": "none"}, "notes_on_the_results": {"notes": ["With 2% less and more volume (steps of 0.02 in ln V), and the shape and atoms relaxed, the pressure changes by +0.45 and −0.37 GPa, which is a bulk modulus of 20.6 GPa. Each 1% of volume changes a by 0.31%, b by 0.33% and c by 0.42%, and the angles too.", "The r²SCAN+rVV10 gap changes by −39 meV when squeezed and by +46 meV when stretched, so dE/d ln V is 2.13 eV and dE/dP is −103.3 meV per GPa.", "The least direct gap changes by −30 meV when squeezed and by +37 meV when stretched, so its dE/d ln V is 1.67 eV and its dE/dP is −81.2 meV per GPa."]}, "run_times": {"this_property": ["r²SCAN+rVV10 relaxation in a fixed cell, 9 runs (28 atoms, 60 k-points): from 16 s (1 step) to 79 s (7 steps) on 16 vCPUs (AMD EPYC), summing to 8.1 min.", "r²SCAN+rVV10 single point with band energies, 3 runs (28 atoms, 12 k-points): from 16 s (bands at 29 k-points) to 21 s (bands at 39 k-points) on 16 vCPUs (AMD EPYC), summing to 54 s.", "Together these used 2.4 vCPU-hours."]}}